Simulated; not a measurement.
{"formula": "Li2IrO3", "space_group": "C2/m", "property": "the optical frequencies, with the atoms that move in each", "method": {"name": "lattice dynamics at Γ, starting from the crystal as relaxed in HSE06+D3", "program": "Our DFT code for the ground state", "in_general": "The harmonic frequencies at the zone centre of the primitive cell are calculated in the ground state's own method and magnetic order, for a metal or an insulator. They leave out the longitudinal shift, anharmonicity and the rest of the zone, so they can't show that a crystal is stable. Against 15 or more crystals' measurements, r²SCAN's and HSE06's highest frequency was typically 2 or 3% off, more if soft. Our DFT code gives the force constants, or VASP the forces on displaced atoms, from which our own scripts take them. The scripts impose the crystal's symmetry and the acoustic sum rule, and find the modes."}, "structure": {"cell": {"a": 5.024, "b": 8.703, "c": 5.014, "beta": 109.39}, "sites": [["Li", "2a", 0, 0, 0], ["Li", "2d", 0, 0.5, 0.5], ["Li", "4g", 0, 0.3436, 0], ["Ir", "4h", 0, 0.1687, 0.5], ["O", "4i", 0.238, 0, 0.7378], ["O", "8j", 0.2512, 0.1708, 0.2616]], "relaxed_in": "HSE06+D3", "starting_structure": "a calculated one from the Open Quantum Materials Database"}, "values": {"lowest_optical_vibration_at_Γ_in_cm⁻¹": null, "highest_vibration_at_Γ_without_the_longitudinal_shift_in_cm⁻¹": null}, "notes_on_the_results": {"notes": ["Optical vibrations: no result. Its electrons found their state only from a start with a U, so the response's own runs could settle in another."]}}